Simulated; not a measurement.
{"material": "amorphous Zr₀.₉Ga₀.₁O₁.₉₅ on Si", "family": "amorphous insulators on silicon, germanium and other cubic channels", "design": {"channel": "Si", "host": "Zr", "guest": "Ga", "share": 0.1, "nitrogen": 0}, "what": "one periodic stack of amorphous Zr₀.₉Ga₀.₁O₁.₉₅ and Si(001), with two interfaces", "formula": "Ga4Zr34O90Si88", "method": "A stack is periodic, with two abrupt interfaces on Si(001), and has no native oxide, interlayer, hydrogen or fixed charge. The insulator has just enough extra anions to take the electrons of the faces' cut bonds. The insulator was melted and quenched between the faces by the learned potential PET-MAD, with every mass set to 25 u, under restraints that keep the channel whole, its back bonds free of anions, the anions apart and the film unpolarised. Then r²SCAN relaxed it for up to about eight steps at one k-point, with the channel's inner planes held, and lined up the two sides by the potentials at their atoms. The insulator's edges are medians over 6 cells of the glass alone, which PET-MAD quenched and r²SCAN relaxed. They are from PBE0 with 1/ε∞ of exact exchange, in one snapshot of PET-MAD's zero-point and 300 K vibrations. The channel's edges are HSE06's at r²SCAN's lattice, with the valence edge raised as spin–orbit coupling raises r²SCAN's. The code is our DFT code, but for the channel's lattice and spin–orbit shift and the glass's ε∞, which are VASP's.", "check_against_measurements": {"summary": "This method failed its check, against internal photoemission from one group on 12 channels and photoemission from seven groups on silicon. Between channels, a change in the insulator's conduction edge over the channel's valence edge was 0.68 eV off (root mean square), where 0.5 was allowed and predicting no change gives 0.70. A change of insulator was 0.69 eV off for electrons, against 0.64, and 0.87 for holes, against 0.92. Without silica, both were about twice as far off as predicting no change. Against internal photoemission, the conduction edges of insulators other than silica lay 0.5 eV too low on silicon, on average, and 0.5 eV too high on germanium. Barriers for holes were 0.7 eV too high on average, and Al₂O₃'s and HfO₂'s on silicon 0.9 to 2.3 eV too high. Nine of the alloy channels weren't compared, SiGe among them. The channel's gap, which the barrier for electrons subtracts, is unchecked, as are the density, the permittivity and the bonds.", "properties": {}}, "caveats": ["The potential feels no long-range field, and it sets where the ions near the interface end up, and so the interface's dipole. Melting eight pairs again in r²SCAN moved their mean barriers by up to 0.7 eV, and the standard errors leave that out.", "A stack has a gap if r²SCAN gives it over 0.3 eV at its one k-point. The others are averaged in, and the mean is unsound if they are the majority.", "By our own rule, a cell is partly crystallised if its cations' strongest Bragg peak is over half a perfect crystal's. Glassy ones have 0.15 to 0.4 of it, and some lie between.", "The hybrid's gaps of these glasses can miss those of real films by about 2 eV either way. Silica's is 9.9 eV against a measured 8.9 (Afanas'ev and Stesmans, 2000)."], "why_null": "On silicon, melts by this potential put the conduction edges of Al₂O₃, AlN and ZrO₂ 0.9 to 1.7 eV below those from internal photoemission, so such melts' barriers are left null where the cations are mostly Al or mostly Zr.", "against_photoemission": "This very pair wasn't compared. In the check's ZrO₂ on Si, the insulator's conduction edge over the channel's valence edge is 0.57 eV below the median of 3 series of measurements (whose values span 1.0 eV), and the barrier for holes is 0.30 eV above the median of 3 series of measurements (whose values span 0.6 eV). This design may miss by another amount.", "this_stack": {"electron_barrier_ev": null, "hole_barrier_ev": null, "r2scan_gap_at_one_k_point_ev": 1.208}, "mean_of_all_stacks": {"electron_barrier_ev": null, "hole_barrier_ev": null, "percent_with_a_gap": 100.0}, "partly_crystallised": false, "strongest_bragg_peak_of_the_cations": 0.382, "mean_atom_of_the_channel_faces": {"bonds_to_insulator_anions": 2.0, "bonds_to_insulator_cations": 0.0, "bonds_along_the_face": 0.0, "share_with_under_four_bonds": 0.0}, "largest_force_left_ev_angstrom": 0.124, "quench_ps": 14.1, "structure_from_learned_potential": {"lattice_angstrom": [[10.88, 0.0, 0.0], [0.0, 10.88, 0.0], [0.0, 0.0, 29.64]], "sites_fractional": [["Si", 0.9724, 0.9779, 0.4651], ["Si", 0.2632, 0.2764, 0.4591], ["Si", 0.9823, 0.4769, 0.4579], ["Si", 0.2604, 0.7714, 0.4602], ["Si", 0.4694, 0.9806, 0.4631], ["Si", 0.7624, 0.2762, 0.4605], ["Si", 0.4705, 0.484, 0.4661], ["Si", 0.7699, 0.7677, 0.4536], ["Si", 0.1248, 0.3762, 0.4112], ["Si", 0.3715, 0.1277, 0.4157], ["Si", 0.1179, 0.8792, 0.4156], ["Si", 0.3704, 0.6253, 0.4164], ["Si", 0.6172, 0.3814, 0.4166], ["Si", 0.8691, 0.1236, 0.4176], ["Si", 0.6203, 0.8815, 0.4152], ["Si", 0.8814, 0.6256, 0.4115], ["Si", 0.9978, 0.2449, 0.3686], ["Si", 0.2472, 0.0022, 0.3688], ["Si", 0.0034, 0.752, 0.3668], ["Si", 0.2502, 0.503, 0.3673], ["Si", 0.4999, 0.2502, 0.369], ["Si", 0.748, 0.0022, 0.3684], ["Si", 0.4993, 0.7487, 0.3692], ["Si", 0.747, 0.5007, 0.3683], ["Si", 0.125, 0.125, 0.3212], ["Si", 0.375, 0.375, 0.3212], ["Si", 0.125, 0.625, 0.3212], ["Si", 0.375, 0.875, 0.3212], ["Si", 0.625, 0.125, 0.3212], ["Si", 0.875, 0.375, 0.3212], ["Si", 0.625, 0.625, 0.3212], ["Si", 0.875, 0.875, 0.3212], ["Si", 0.0, 0.0, 0.2753], ["Si", 0.25, 0.25, 0.2753], ["Si", 0.0, 0.5, 0.2753], ["Si", 0.25, 0.75, 0.2753], ["Si", 0.5, 0.0, 0.2753], ["Si", 0.75, 0.25, 0.2753], ["Si", 0.5, 0.5, 0.2753], ["Si", 0.75, 0.75, 0.2753], ["Si", 0.125, 0.375, 0.2294], ["Si", 0.375, 0.125, 0.2294], ["Si", 0.125, 0.875, 0.2294], ["Si", 0.375, 0.625, 0.2294], ["Si", 0.625, 0.375, 0.2294], ["Si", 0.875, 0.125, 0.2294], ["Si", 0.625, 0.875, 0.2294], ["Si", 0.875, 0.625, 0.2294], ["Si", 0.0, 0.25, 0.1835], ["Si", 0.25, 0.0, 0.1835], ["Si", 0.0, 0.75, 0.1835], ["Si", 0.25, 0.5, 0.1835], ["Si", 0.5, 0.25, 0.1835], ["Si", 0.75, 0.0, 0.1835], ["Si", 0.5, 0.75, 0.1835], ["Si", 0.75, 0.5, 0.1835], ["Si", 0.125, 0.125, 0.1376], ["Si", 0.375, 0.375, 0.1376], ["Si", 0.125, 0.625, 0.1376], ["Si", 0.375, 0.875, 0.1376], ["Si", 0.625, 0.125, 0.1376], ["Si", 0.875, 0.375, 0.1376], ["Si", 0.625, 0.625, 0.1376], ["Si", 0.875, 0.875, 0.1376], ["Si", 0.0054, 0.9974, 0.092], ["Si", 0.2477, 0.2542, 0.093], ["Si", 0.0044, 0.4998, 0.0891], ["Si", 0.2579, 0.7406, 0.0899], ["Si", 0.5062, 0.9955, 0.0907], ["Si", 0.754, 0.2498, 0.0906], ["Si", 0.5068, 0.4952, 0.0892], ["Si", 0.7438, 0.7563, 0.092], ["Si", 0.1371, 0.3763, 0.0409], ["Si", 0.3797, 0.13, 0.052], ["Si", 0.1372, 0.8732, 0.0471], ["Si", 0.3848, 0.6176, 0.0402], ["Si", 0.6381, 0.3726, 0.0413], ["Si", 0.8874, 0.1304, 0.046], ["Si", 0.6286, 0.8775, 0.0387], ["Si", 0.8738, 0.6352, 0.0491], ["Si", 0.036, 0.2258, 0.9975], ["Si", 0.2463, 0.0221, 0.0057], ["Si", 0.988, 0.7733, 0.0044], ["Si", 0.2992, 0.4565, 0.9931], ["Si", 0.5008, 0.2409, 0.0018], ["Si", 0.7895, 0.989, 0.9993], ["Si", 0.5226, 0.7274, 0.9912], ["Si", 0.7432, 0.5313, 0.9986], ["O", 0.1685, 0.7314, 0.79], ["O", 0.7714, 0.7038, 0.6766], ["O", 0.9363, 0.2819, 0.5527], ["O", 0.2034, 0.7309, 0.5086], ["Zr", 0.1, 0.1541, 0.5554], ["O", 0.4056, 0.3452, 0.9773], ["O", 0.2879, 0.7177, 0.7062], ["O", 0.7763, 0.7326, 0.7696], ["Ga", 0.6921, 0.3273, 0.7404], ["O", 0.499, 0.0259, 0.5142], ["O", 0.7368, 0.9783, 0.8664], ["O", 0.2588, 0.0632, 0.5744], ["O", 0.9361, 0.9039, 0.8339], ["O", 0.396, 0.452, 0.6141], ["Zr", 0.5718, 0.7545, 0.7643], ["Zr", 0.9276, 0.6179, 0.9111], ["Zr", 0.2867, 0.8794, 0.7544], ["Zr", 0.5093, 0.5791, 0.5823], ["Zr", 0.3768, 0.7949, 0.6505], ["Zr", 0.6624, 0.4067, 0.8576], ["Zr", 0.5065, 0.3108, 0.6412], ["O", 0.181, 0.9814, 0.8011], ["Zr", 0.996, 0.3007, 0.8807], ["O", 0.6918, 0.6782, 0.5891], ["Zr", 0.6573, 0.8175, 0.6411], ["O", 0.0443, 0.4847, 0.8931], ["O", 0.4808, 0.0374, 0.8716], ["O", 0.9084, 0.9893, 0.7547], ["O", 0.6511, 0.191, 0.8351], ["O", 0.3153, 0.9638, 0.6871], ["O", 0.5438, 0.5288, 0.8901], ["O", 0.1375, 0.4382, 0.7028], ["O", 0.7461, 0.9578, 0.68], ["Zr", 0.132, 0.9856, 0.6596], ["O", 0.1009, 0.895, 0.7211], ["Zr", 0.4394, 0.0614, 0.5759], ["O", 0.3238, 0.2206, 0.6432], ["O", 0.5253, 0.2654, 0.7577], ["O", 0.9603, 0.8957, 0.6548], ["Zr", 0.915, 0.9679, 0.9034], ["O", 0.2751, 0.4892, 0.9408], ["O", 0.5236, 0.144, 0.6803], ["Ga", 0.859, 0.0233, 0.6281], ["O", 0.0012, 0.2609, 0.9461], ["O", 0.4098, 0.79, 0.7899], ["Zr", 0.8211, 0.7665, 0.5512], ["O", 0.9988, 0.2024, 0.7851], ["O", 0.9751, 0.6683, 0.7255], ["O", 0.0286, 0.504, 0.7854], ["O", 0.5422, 0.8526, 0.7049], ["O", 0.7154, 0.4286, 0.7906], ["O", 0.8314, 0.365, 0.8735], ["O", 0.0229, 0.0825, 0.615], ["Zr", 0.8539, 0.5592, 0.773], ["Zr", 0.8102, 0.0798, 0.8083], ["O", 0.4957, 0.9149, 0.6149], ["Zr", 0.3527, 0.1674, 0.7126], ["O", 0.9788, 0.6932, 0.5679], ["O", 0.2968, 0.2502, 0.7743], ["O", 0.0204, 0.0274, 0.5133], ["Ga", 0.0659, 0.0538, 0.7607], ["Zr", 0.4303, 0.4346, 0.7621], ["O", 0.1365, 0.1155, 0.9894], ["O", 0.1342, 0.3169, 0.5956], ["O", 0.4279, 0.0432, 0.7624], ["O", 0.0674, 0.7044, 0.8679], ["Zr", 0.1271, 0.3297, 0.7694], ["O", 0.3594, 0.6955, 0.5874], ["O", 0.9097, 0.132, 0.8671], ["O", 0.6325, 0.4323, 0.6028], ["Zr", 0.6188, 0.0371, 0.7245], ["O", 0.0351, 0.5066, 0.508], ["Zr", 0.2924, 0.0198, 0.8956], ["O", 0.7777, 0.1685, 0.6203], ["Zr", 0.4025, 0.4027, 0.8983], ["Zr", 0.4533, 0.1804, 0.8193], ["O", 0.1418, 0.353, 0.8374], ["Zr", 0.1496, 0.6164, 0.7351], ["Zr", 0.626, 0.1118, 0.9035], ["O", 0.6765, 0.9448, 0.7815], ["O", 0.1524, 0.5471, 0.6066], ["O", 0.9065, 0.8945, 0.9841], ["O", 0.871, 0.8655, 0.4811], ["O", 0.6294, 0.6233, 0.9866], ["O", 0.5263, 0.6723, 0.6469], ["O", 0.1044, 0.9746, 0.8941], ["O", 0.3172, 0.9864, 0.9592], ["O", 0.1536, 0.1366, 0.7125], ["O", 0.5518, 0.1383, 0.9671], ["Zr", 0.7547, 0.2889, 0.5744], ["O", 0.2587, 0.4996, 0.7766], ["O", 0.5055, 0.5368, 0.5161], ["Zr", 0.0142, 0.4474, 0.5716], ["O", 0.1912, 0.2288, 0.5029], ["O", 0.6284, 0.3887, 0.6862], ["O", 0.3023, 0.8463, 0.87], ["O", 0.7462, 0.1679, 0.7467], ["O", 0.3687, 0.3753, 0.475], ["O", 0.8679, 0.3823, 0.4658], ["Zr", 0.774, 0.7942, 0.8401], ["Zr", 0.4397, 0.7162, 0.8752], ["O", 0.4777, 0.7578, 0.9399], ["O", 0.5362, 0.5808, 0.7514], ["O", 0.5683, 0.297, 0.9035], ["O", 0.7228, 0.7005, 0.4993], ["O", 0.3765, 0.3693, 0.6995], ["O", 0.8264, 0.4596, 0.7148], ["O", 0.4641, 0.3742, 0.829], ["O", 0.028, 0.6923, 0.9618], ["O", 0.5442, 0.209, 0.5856], ["O", 0.5948, 0.7436, 0.8381], ["Ga", 0.1168, 0.852, 0.8417], ["O", 0.3693, 0.8706, 0.4706], ["Zr", 0.9002, 0.8368, 0.7146], ["Zr", 0.7452, 0.5215, 0.6574], ["Zr", 0.1529, 0.5553, 0.8415], ["O", 0.1986, 0.8373, 0.6229], ["O", 0.7722, 0.0453, 0.9477], ["O", 0.3272, 0.208, 0.8754], ["O", 0.8625, 0.4537, 0.6107], ["Zr", 0.236, 0.3946, 0.6449], ["O", 0.8189, 0.514, 0.9522], ["Zr", 0.17, 0.7102, 0.5737], ["O", 0.3279, 0.5705, 0.8623], ["O", 0.8407, 0.7898, 0.9048], ["O", 0.8272, 0.6085, 0.844], ["O", 0.7121, 0.2423, 0.5104], ["O", 0.7728, 0.9088, 0.5909]]}, "structure_after_r2scan": {"lattice_angstrom": [[10.88, 0.0, 0.0], [0.0, 10.88, 0.0], [0.0, 0.0, 29.64]], "sites_fractional": [["Si", 0.9653, 0.9727, 0.4633], ["Si", 0.2614, 0.2692, 0.4598], ["Si", 0.9782, 0.4737, 0.4572], ["Si", 0.254, 0.7683, 0.4579], ["Si", 0.4592, 0.9788, 0.4645], ["Si", 0.7581, 0.2753, 0.4587], ["Si", 0.4648, 0.4804, 0.4638], ["Si", 0.7645, 0.7631, 0.4522], ["Si", 0.1217, 0.3707, 0.4123], ["Si", 0.3694, 0.1248, 0.4157], ["Si", 0.1139, 0.8786, 0.4144], ["Si", 0.366, 0.623, 0.4156], ["Si", 0.6138, 0.3808, 0.4156], ["Si", 0.8656, 0.1221, 0.4171], ["Si", 0.615, 0.881, 0.4164], ["Si", 0.8795, 0.6238, 0.4111], ["Si", 0.9958, 0.2428, 0.3681], ["Si", 0.2459, 0.0006, 0.3682], ["Si", 0.0014, 0.7501, 0.3661], ["Si", 0.2466, 0.4988, 0.3672], ["Si", 0.4979, 0.2481, 0.3685], ["Si", 0.7447, 0.9997, 0.3683], ["Si", 0.4968, 0.7474, 0.3691], ["Si", 0.7458, 0.4991, 0.3677], ["Si", 0.125, 0.125, 0.3212], ["Si", 0.375, 0.375, 0.3212], ["Si", 0.125, 0.625, 0.3212], ["Si", 0.375, 0.875, 0.3212], ["Si", 0.625, 0.125, 0.3212], ["Si", 0.875, 0.375, 0.3212], ["Si", 0.625, 0.625, 0.3212], ["Si", 0.875, 0.875, 0.3212], ["Si", 0.0, 0.0, 0.2753], ["Si", 0.25, 0.25, 0.2753], ["Si", 0.0, 0.5, 0.2753], ["Si", 0.25, 0.75, 0.2753], ["Si", 0.5, 0.0, 0.2753], ["Si", 0.75, 0.25, 0.2753], ["Si", 0.5, 0.5, 0.2753], ["Si", 0.75, 0.75, 0.2753], ["Si", 0.125, 0.375, 0.2294], ["Si", 0.375, 0.125, 0.2294], ["Si", 0.125, 0.875, 0.2294], ["Si", 0.375, 0.625, 0.2294], ["Si", 0.625, 0.375, 0.2294], ["Si", 0.875, 0.125, 0.2294], ["Si", 0.625, 0.875, 0.2294], ["Si", 0.875, 0.625, 0.2294], ["Si", 0.0, 0.25, 0.1835], ["Si", 0.25, 0.0, 0.1835], ["Si", 0.0, 0.75, 0.1835], ["Si", 0.25, 0.5, 0.1835], ["Si", 0.5, 0.25, 0.1835], ["Si", 0.75, 0.0, 0.1835], ["Si", 0.5, 0.75, 0.1835], ["Si", 0.75, 0.5, 0.1835], ["Si", 0.125, 0.125, 0.1376], ["Si", 0.375, 0.375, 0.1376], ["Si", 0.125, 0.625, 0.1376], ["Si", 0.375, 0.875, 0.1376], ["Si", 0.625, 0.125, 0.1376], ["Si", 0.875, 0.375, 0.1376], ["Si", 0.625, 0.625, 0.1376], ["Si", 0.875, 0.875, 0.1376], ["Si", 0.0049, 0.9967, 0.092], ["Si", 0.2482, 0.2527, 0.093], ["Si", 0.0041, 0.5005, 0.0895], ["Si", 0.2561, 0.7412, 0.0898], ["Si", 0.5055, 0.9956, 0.0908], ["Si", 0.7532, 0.2501, 0.0908], ["Si", 0.5062, 0.495, 0.0892], ["Si", 0.7445, 0.7559, 0.0915], ["Si", 0.1345, 0.3751, 0.0415], ["Si", 0.3777, 0.1273, 0.0512], ["Si", 0.1345, 0.8724, 0.0459], ["Si", 0.3808, 0.6155, 0.0403], ["Si", 0.6378, 0.3725, 0.0408], ["Si", 0.8844, 0.1285, 0.0464], ["Si", 0.6269, 0.8781, 0.0382], ["Si", 0.8754, 0.6351, 0.0485], ["Si", 0.0321, 0.2246, 0.9992], ["Si", 0.2418, 0.0225, 0.0048], ["Si", 0.9843, 0.775, 0.0027], ["Si", 0.2946, 0.454, 0.9937], ["Si", 0.4982, 0.2413, 0.0022], ["Si", 0.7863, 0.9906, 0.9986], ["Si", 0.5205, 0.725, 0.9935], ["Si", 0.7433, 0.5328, 0.9991], ["O", 0.1541, 0.728, 0.7863], ["O", 0.76, 0.7019, 0.6727], ["O", 0.9261, 0.2749, 0.5506], ["O", 0.1914, 0.7256, 0.5053], ["Zr", 0.0852, 0.1487, 0.5539], ["O", 0.4009, 0.3434, 0.9779], ["O", 0.273, 0.709, 0.7023], ["O", 0.76, 0.7337, 0.7668], ["Ga", 0.6818, 0.3277, 0.7388], ["O", 0.4717, 0.0277, 0.5168], ["O", 0.7304, 0.9852, 0.8651], ["O", 0.2275, 0.0442, 0.5841], ["O", 0.9217, 0.9094, 0.8299], ["O", 0.3859, 0.4466, 0.6125], ["Zr", 0.5575, 0.7476, 0.7619], ["Zr", 0.9166, 0.6252, 0.9089], ["Zr", 0.2714, 0.8735, 0.7492], ["Zr", 0.4984, 0.5734, 0.5795], ["Zr", 0.3603, 0.7854, 0.6466], ["Zr", 0.6492, 0.4055, 0.8559], ["Zr", 0.4988, 0.3064, 0.6394], ["O", 0.1663, 0.9759, 0.7953], ["Zr", 0.9811, 0.3067, 0.8836], ["O", 0.6773, 0.6722, 0.5872], ["Zr", 0.6414, 0.8147, 0.6385], ["O", 0.0321, 0.4909, 0.8903], ["O", 0.4725, 0.0431, 0.8697], ["O", 0.8946, 0.9844, 0.7494], ["O", 0.6427, 0.1948, 0.8338], ["O", 0.305, 0.9543, 0.6828], ["O", 0.5307, 0.5263, 0.8889], ["O", 0.1278, 0.4337, 0.7004], ["O", 0.7336, 0.955, 0.6767], ["Zr", 0.1223, 0.9795, 0.6504], ["O", 0.0884, 0.8914, 0.7149], ["Zr", 0.4148, 0.063, 0.5789], ["O", 0.3231, 0.2116, 0.6373], ["O", 0.5172, 0.2666, 0.7568], ["O", 0.9481, 0.8904, 0.649], ["Zr", 0.9051, 0.9717, 0.9013], ["O", 0.2653, 0.4817, 0.941], ["O", 0.515, 0.1407, 0.6795], ["Ga", 0.8414, 0.0191, 0.6252], ["O", 0.9898, 0.264, 0.9485], ["O", 0.3943, 0.7867, 0.7836], ["Zr", 0.8104, 0.7576, 0.55], ["O", 0.9866, 0.1928, 0.7783], ["O", 0.9614, 0.6663, 0.7237], ["O", 0.015, 0.5014, 0.7825], ["O", 0.5364, 0.8489, 0.7037], ["O", 0.711, 0.4255, 0.7896], ["O", 0.8147, 0.3681, 0.8762], ["O", 0.0014, 0.0822, 0.6127], ["Zr", 0.8413, 0.5615, 0.7714], ["Zr", 0.8058, 0.082, 0.8047], ["O", 0.4786, 0.9113, 0.6128], ["Zr", 0.3402, 0.1604, 0.7093], ["O", 0.9658, 0.679, 0.5667], ["O", 0.2845, 0.2475, 0.7713], ["O", 0.0129, 0.0212, 0.5118], ["Ga", 0.0535, 0.0469, 0.7524], ["Zr", 0.4142, 0.4289, 0.7599], ["O", 0.1339, 0.1174, 0.9875], ["O", 0.1214, 0.3078, 0.5949], ["O", 0.418, 0.0434, 0.7594], ["O", 0.058, 0.7088, 0.8644], ["Zr", 0.1131, 0.325, 0.7688], ["O", 0.3464, 0.6863, 0.5841], ["O", 0.9059, 0.1376, 0.8645], ["O", 0.6207, 0.4275, 0.601], ["Zr", 0.6093, 0.0333, 0.7231], ["O", 0.0353, 0.4999, 0.5075], ["Zr", 0.2844, 0.0117, 0.8938], ["O", 0.7624, 0.1658, 0.6182], ["Zr", 0.3867, 0.3924, 0.8973], ["Zr", 0.4452, 0.1799, 0.8171], ["O", 0.1199, 0.3477, 0.8356], ["Zr", 0.1348, 0.6094, 0.7316], ["Zr", 0.6177, 0.1145, 0.9024], ["O", 0.6681, 0.9481, 0.7817], ["O", 0.1434, 0.5363, 0.6048], ["O", 0.9019, 0.8959, 0.9824], ["O", 0.8649, 0.8605, 0.4798], ["O", 0.6285, 0.6233, 0.9871], ["O", 0.5121, 0.6689, 0.6449], ["O", 0.0962, 0.9689, 0.8892], ["O", 0.309, 0.9831, 0.9576], ["O", 0.1464, 0.1296, 0.706], ["O", 0.5478, 0.1407, 0.9661], ["Zr", 0.7412, 0.2842, 0.5718], ["O", 0.2442, 0.4963, 0.7751], ["O", 0.5004, 0.534, 0.5139], ["Zr", 0.0025, 0.4398, 0.5702], ["O", 0.1989, 0.2157, 0.5056], ["O", 0.6177, 0.3871, 0.6846], ["O", 0.3102, 0.8435, 0.8703], ["O", 0.7355, 0.1674, 0.7443], ["O", 0.3646, 0.3714, 0.4749], ["O", 0.8613, 0.3831, 0.4676], ["Zr", 0.7567, 0.8014, 0.8368], ["Zr", 0.4345, 0.7045, 0.8786], ["O", 0.4731, 0.7541, 0.9421], ["O", 0.5234, 0.5732, 0.7506], ["O", 0.5555, 0.2966, 0.902], ["O", 0.7169, 0.693, 0.4975], ["O", 0.3643, 0.3584, 0.6967], ["O", 0.8136, 0.4617, 0.7129], ["O", 0.451, 0.3736, 0.8271], ["O", 0.0206, 0.6993, 0.9581], ["O", 0.5342, 0.203, 0.5843], ["O", 0.5784, 0.7453, 0.8365], ["Ga", 0.0944, 0.8547, 0.8353], ["O", 0.3628, 0.8654, 0.4711], ["Zr", 0.8894, 0.833, 0.7091], ["Zr", 0.7348, 0.5186, 0.6547], ["Zr", 0.1414, 0.5579, 0.8384], ["O", 0.1807, 0.819, 0.6206], ["O", 0.7681, 0.0488, 0.9469], ["O", 0.318, 0.2121, 0.8741], ["O", 0.8491, 0.4468, 0.6082], ["Zr", 0.226, 0.3874, 0.6421], ["O", 0.815, 0.5203, 0.9513], ["Zr", 0.1574, 0.6974, 0.5697], ["O", 0.3119, 0.5657, 0.8623], ["O", 0.8293, 0.7963, 0.9014], ["O", 0.8159, 0.6158, 0.8413], ["O", 0.7028, 0.2379, 0.5079], ["O", 0.7576, 0.9025, 0.5883]]}, "definitions": "The barrier for holes is the channel's valence edge less the insulator's, and that for electrons is the insulator's conduction edge less the channel's. By our own rule, the glass's valence edge passes over one filled level for every 20 anions, which in oxides usually puts it 0.2 to 0.7 eV under the highest, and with nitrogen can put it further. Its conduction edge passes over up to as many empty levels that are spread over fewer than ten atoms.", "run_times": ["r²SCAN and HSE06 on the channel's crystal in our DFT code (8 atoms): 26 s on 16 vCPUs (Intel Xeon).", "melt, quench and vibrations of the glass with PET-MAD, 6 runs (103 atoms): 2,707 to 3,228 s each on 4 vCPUs (AMD EPYC).", "r²SCAN relaxation of the glass in our DFT code, 6 runs (103 atoms): 132 to 308 s each on 16 vCPUs (AMD EPYC).", "levels of the glass in our DFT code, once with HSE06 and twice with dielectric-dependent PBE0, 6 runs (103 atoms): 269 to 403 s each on 16 vCPUs (AMD EPYC, Intel Xeon).", "melt and quench of the insulator on the channel with PET-MAD, 10 runs (216 atoms): 821 to 1,651 s each on 16 vCPUs (AMD EPYC).", "r²SCAN relaxation of the stack in our DFT code, 10 runs (216 atoms): 132 to 381 s each on 16 vCPUs (AMD EPYC, Intel Xeon)."]}